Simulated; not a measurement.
{"formula": "KSb(SO4)2", "space_group": "P2_1/c", "property": "band gap", "method": {"name": "HSE06, without phonons or spin–orbit coupling, but for the values that name the coupling", "program": "dft", "known_error": "In our tests on crystals other than halides to which it gave 4 to 6 eV, HSE06 missed 14 measured band gaps by 0.4 eV on average, nearly always too narrow, and 28 edges of absorption by as much, either way."}, "notes": ["HSE06's band edges were sought on its k-mesh, at points where the ground state's bands lie at or near their edges, and where its own levels pointed to a narrower gap. So a place that symmetry doesn't fix is usually taken from those bands, and is only rough.", "The change that spin–orbit coupling makes to the gap is from HSE06 made self-consistent with it.", "Coordinates of k are in the reciprocal axes of the conventional cell."], "structure": {"cell": {"a": 10.673, "b": 7.284, "c": 8.863, "beta": 91.33}, "sites": [["K", "4e", 0.1106, 0.1652, 0.3161], ["Sb", "4e", 0.3718, 0.7153, 0.699], ["S", "4e", 0.1478, 0.6942, 0.4293], ["S", "4e", 0.3808, 0.2042, 0.0779], ["O", "4e", 0.0389, 0.6873, 0.9319], ["O", "4e", 0.1351, 0.5401, 0.3275], ["O", "4e", 0.1853, 0.635, 0.5862], ["O", "4e", 0.2607, 0.6849, 0.8819], ["O", "4e", 0.2647, 0.196, 0.5801], ["O", "4e", 0.381, 0.0625, 0.209], ["O", "4e", 0.4059, 0.1115, 0.9363], ["O", "4e", 0.4896, 0.1729, 0.6203]], "relaxed_in": "r²SCAN", "starting_structure": "a calculated one from the Materials Project"}, "values": {"band_gap_eV": 6.0, "gap_type": "indirect", "valence_top_at": "near k = (0.42, 0, −0.39)", "conduction_bottom_at": "zone-boundary point k = (0.5, 0.5, 0)", "least_direct_gap_eV": 6.06, "least_direct_gap_at": "zone-boundary point k = (0, 0.5, 0)", "band_gap_with_spin_orbit_eV": 5.93, "least_direct_gap_with_spin_orbit_eV": 5.99}, "ground_state": {"method": "r²SCAN", "program": "dft", "energy_above_hull_meV_per_atom": 0, "band_gap_eV": 4.88, "band_gap_with_spin_orbit_eV": 4.81, "magnetic_order": "none"}, "run_times": {"this_property": ["HSE06 single point with band energies, 2 runs (48 atoms, 8 k-points): 42 s (bands at 3 k-points) and 57 s (bands at 7 k-points) on 16 vCPUs (AMD EPYC).", "HSE06+SOC single point with band energies (48 atoms, 8 k-points, bands at 3 k-points): 4.8 min on 32 vCPUs (AMD EPYC).", "Together these used 3.0 vCPU-hours."]}}